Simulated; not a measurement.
{"formula": "Li(NH3)BH4", "space_group": "Pnma", "property": "point defect", "of": {"defect": "B vacancy"}, "method": {"name": "r²SCAN+rVV10 supercell at one k-point, searched from several starting structures in PBEsol, corrected for its size, and set against HSE06's band edges", "program": "VASP 6.6.1, with our DFT code for the band edges and the permittivity, and pydefect 0.10.1 for the correction", "known_error": "This sort of defect wasn't checked systematically, but donors' levels deeper than 0.1 eV were 0.4 eV from measured ones on average, and anion vacancies' 0.6 eV; formation energies were 0.5 eV off for Schottky and Frenkel pairs, nearly all in halides, and a like calculation of neutral oxygen vacancies was 0.8 eV off."}, "notes": ["Charges from +3 to −1 were calculated, in a supercell of 160 atoms whose images lie 10.5 Å apart. There, at one mean-value k-point, away from Γ, VASP relaxed 18 defect structures with PBEsol, and then, with r²SCAN+rVV10, the best at each charge that the defect held. A relaxation stops, often at its first step in the second functional, once it is predicted to gain under 4 meV more in the first or 8 meV in the second, and that gain is counted. One that runs out of steps may have up to 50 meV left. The size correction (after Kumagai and Oba) uses a static permittivity of 3.2 to 8.5 by axis.", "Only the nearest neighbours are listed, so longer bonds may be left out.", "The remaining notes are on the crystal's structure and ground state.", "The gap in r²SCAN+rVV10 is typically 20 to 30% too narrow, by our tests."], "caution": "Some of these results are doubtful; see the notes after them.", "values": {"stable_charges": null, "transition_levels": null, "formation_energy_with_fermi_level_at_valence_band_top_eV": null, "formation_energy_with_fermi_level_in_mid_gap_eV": null}, "structure": {"cell": {"a": 5.673, "b": 4.392, "c": 14.001}, "sites": [["Li", "4c", 0.1235, 0.25, 0.0737], ["B", "4c", 0.0785, 0.25, 0.8998], ["N", "4c", 0.4235, 0.25, 0.15], ["H", "4c", 0.2629, 0.25, 0.9454], ["H", "4c", 0.3876, 0.25, 0.2212], ["H", "4c", 0.408, 0.25, 0.5459], ["H", "8d", 0.0291, 0.0666, 0.3616], ["H", "8d", 0.0714, 0.0261, 0.8487]], "relaxed_in": "r²SCAN+rVV10", "starting_structure": "a calculated one from the Materials Project"}, "ground_state": {"method": "r²SCAN+rVV10", "program": "our DFT code", "energy_above_hull_meV_per_atom": 0, "magnetic_order": "none"}, "notes_on_the_results": {"notes": ["The band edges are HSE06's, by our DFT code, 7.4 eV apart. Aligned by the mean electrostatic potential, HSE06's valence-band top lies 0.70 eV below r²SCAN+rVV10's, and its conduction-band bottom 0.40 eV above r²SCAN+rVV10's, whose gap is 6.28 eV with the supercell's settings. Unless it is said below, a deep level stays put while those edges move, so its depth changes by that edge's shift.", "The defect's levels aren't settled, since at a charge of −1 the whole cell rearranged. Started from the same rearrangement, the perfect supercell gains nothing that matters in PBEsol, so the rearrangement is the defect's own, and reaches too far for this cell.", "The study goes on without counting those runs of the defect, so none of the numbers below is settled. As the Fermi level rises through the gap, the defect's charge goes from +1 to −1. (+1/−1) lies 5.38 eV above the valence-band top and 2.00 eV below the conduction-band bottom. It takes more than one electron at once (negative U), and there the charge 0 lies 0.38 eV higher. A missing state could only deepen the donor level.", "At a charge of +1, one H atom nearby moves 2.7 Å, into the empty site, and then has 1 H at 0.76 Å, while one other H atom moves 1.4 Å, and 4 atoms have between them formed 2 H–H bonds of 0.76 Å. At a charge of −1, one H atom nearby moves 1.5 Å, and then has 1 H at 0.77 Å, while 3 other H atoms move 0.8 to 1.2 Å.", "Formation energy, not settled: −0.31 eV with the Fermi level in mid-gap (−4.00 eV at the valence-band top and −0.61 eV at the conduction-band bottom), with a chemical potential, counted from the element at 0 K, of −1.44 eV for B, in equilibrium with solid BN from the Materials Project, solid LiH from the Materials Project and solid NH₃ from the Materials Project. By these energies the crystal can't form from H₂ and N₂ at 1000 K and 1 bar (−0.71 eV for H and −1.03 eV for N), so the growth that needs the least of those gases is taken, whether or not it is the best. Under the conditions that favour it least, it costs 0.24 eV more. Where the energy is below zero, the defect would form until it had moved the Fermi level.", "At a charge of −1 the defect can capture a hole from the valence-band top, which frees 5.00 eV. Its luminescence isn't settled, since its levels aren't, so these numbers are only for information. The atoms then rearrange, by 8.5 amu^½ Å in mass-weighted distance, and give 2.41 eV to phonons, so the emission peaks at 2.60 eV. Of that relaxation, 0.42 eV is the correction for the cell's size, mostly for the ions' polarisation beyond it. The motion and its forces are only those within the cell. An atom moves by 1.5 Å or more, so that distance is too long if a like site lies nearer. By the forces that set off that motion, the phonons' mean energy is 63 meV, and so the Huang–Rhys factor is 38. That makes the band 0.92 eV wide at half its height in the cold, and 1.00 eV at 300 K. The two states' parabolas cross 0.70 eV up, which is the classical barrier to capture without light. Any error in HSE06's gap passes into these energies. This capture is at the level (0/−1), 5.00 eV above the valence-band top and 2.38 eV below the conduction-band bottom. That isn't among the levels above, since the state at a charge of 0 misses being stable by 0.38 eV where it comes nearest. In that state, with one unpaired electron and 64% of the atoms' spin on three Li and two H, one H atom nearby moves 3.2 Å, into the empty site, and then has 1 H at 0.79 Å, while one other H atom moves 2.0 Å, and 4 atoms have between them formed 2 H–H bonds of 0.78 Å.", "At a charge of −1 at least one starting structure didn't settle, or rearranged the whole cell, and is left out.", "These further numbers aren't settled. Another state at a charge of −1 isn't counted, since the whole cell rearranged. If it is counted, then by r²SCAN+rVV10's own states, at +1, 0 and −1, (+1/−1) lies 2.03 eV below the conduction-band bottom."]}, "run_times": {"this_property": ["Our DFT code, r²SCAN single point (40 atoms, 24 k-points): 7 s on 4 vCPUs (Intel Xeon 6975P-C).", "Our DFT code, r²SCAN single point (40 atoms, 112 k-points): 5 s on 16 vCPUs (AMD EPYC).", "Our DFT code, r²SCAN single point with band energies, 3 runs (40 atoms): from 12 s (64 k-points, bands at 4 k-points) to 17 s (24 k-points, bands at 78 k-points) on 4 vCPUs, summing to 42 s.", "Our DFT code, HSE06 single point (40 atoms, 18 k-points): 31 s on 16 vCPUs (AMD EPYC).", "Our DFT code, r²SCAN DFPT Γ-point phonons, permittivity and Born charges with their ground state (40 atoms, 24 k-points, further k-points of its own for the field's response): 2.1 min on 4 vCPUs (Intel Xeon Platinum 8488C).", "pydefect, finite-size charge corrections, 20 runs: 3 to 4 s each on 4 vCPUs (AMD EPYC), summing to 64 s.", "Its runs, timed or not, include those on the perfect crystal, and any on an element, but not those behind its hull of competing phases."]}}